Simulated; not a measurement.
{"formula": "Rb3La2NpTe6", "space_group": "C2/m", "property": "Bader charges", "method": {"name": "r²SCAN+rVV10, with Bader's analysis of the density", "program": "our DFT code", "known_error": "In our tests on over 100 crystals, our DFT code's and VASP's mean charges of an element differed by 0.01 e in the median, and by about 0.3 e at most, in perchlorates, where our DFT code's match a calculation with all the electrons."}, "notes": ["A Bader charge is not an oxidation state: in a salt it's usually smaller, and in an alloy it also counts how the atoms share the space.", "Our own script averages the atoms' charges, and gives any maximum of the density on a bond between two like atoms of a non-metal or metalloid to those atoms.", "The values leave out spin–orbit coupling.", "The remaining notes are on the crystal's structure and ground state.", "A partly filled 5f shell has several states in r²SCAN, and a calculation can end in one that is up to 0.1 eV per atom above the lowest, with another gap and another ranking of the magnetic orders.", "The ground state's moments on neptunium are the spins alone, without the orbital moments that spin–orbit coupling brings. The real moments on neptunium, and their order, may be quite different, or they may vanish.", "With moments on an open 5f shell, the gap in r²SCAN+rVV10 was typically one to two thirds of HSE06's in our tests, both without spin–orbit coupling, which may narrow them.", "With spin–orbit coupling a gap in r²SCAN+rVV10 is usually too narrow, so it needn't be nearer the real one than the gap without.", "r²SCAN+rVV10 can choose the wrong magnetic order, or give one to a crystal that really has none."], "caution": "The crystal's structure or ground state is in some doubt; see the notes after the results.", "structure": {"cell": {"a": 8.111, "b": 14.023, "c": 8.84, "beta": 107.73}, "sites": [["Rb", "2a", 0, 0, 0], ["Rb", "4g", 0, 0.3318, 0], ["La", "4h", 0, 0.1663, 0.5], ["Np", "2d", 0, 0.5, 0.5], ["Te", "4i", 0.2412, 0, 0.7092], ["Te", "8j", 0.2341, 0.3359, 0.7087]], "relaxed_in": "r²SCAN+rVV10", "starting_structure": "a calculated one from the Alexandria database"}, "values": {"mean_charges_e": {"Rb": 0.78, "La": 1.76, "Np": 1.7, "Te": -1.26}, "mean_basin_volumes_Å3": {"Rb": 30.1, "La": 23.9, "Np": 24.4, "Te": 52.7}}, "ground_state": {"method": "r²SCAN+rVV10", "program": "our DFT code", "energy_above_hull_meV_per_atom": 1, "magnetic_order": "ferromagnetic", "kind_of_order_is_decided_in_this_method": false}, "notes_on_the_results": {"notes": ["The remaining notes are on the crystal's structure and ground state.", "The magnetic order is undecided, since the lowest states are too close to rank with confidence. The spins lie 8.1 Å or more apart and hardly couple, so they would be paramagnetic at all but the lowest temperatures.", "The gap depends on the order: in r²SCAN+rVV10 and on the same k-points, another state, with opposed spins and no net moment, has a gap that is 0.13 eV wider."]}, "run_times": {"this_property": ["Our DFT code, r²SCAN+rVV10 single point with Bader charges (12 atoms, 96 k-points, spin-polarised): 2.8 min on 16 vCPUs (Intel Xeon)."]}}